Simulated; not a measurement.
{"formula": "CdSbP", "space_group": "C2", "property": "phonon spectrum", "method": {"name": "harmonic phonons by finite displacements in r²SCAN+rVV10", "program": "The DFT code for the forces and phonopy 4.13 for the dynamical matrices, with our own scripts for the force constants, their interpolation and the sums", "known_error": "In our tests of r²SCAN on insulators without moments, the highest optical frequency at Γ, without any longitudinal shift, was typically 1.3% from the measured one (91 crystals) and the entropy at 298 K 1.2% (62), with nine in ten within about 6 and 4%, but one soft polar mode was 30% too low. Those tests had phonopy's usual interpolation, and not this one, which hasn't been tested against measurement. It's least sure for the softest sound waves, which it can make too stiff or too soft, and so for the displacements, above all in layers, chains or molecules."}, "notes": ["The force constants are from frozen waves at 6 distinct wavevectors, on a superlattice that is at least 9 Å across.", "The LO–TO splitting is from Born charges and ε∞ found by perturbation theory with r²SCAN.", "On a superlattice under 10 Å across the displacements may be off by 5% or more, since it has few of the long waves on which they rest.", "The sums over the modes are given whether or not the crystal survives to each temperature, and leave out anharmonicity and thermal expansion.", "An instability between the calculated wavevectors could be missed, as could a weak one to a uniform strain.", "The Debye temperature is that of a Debye spectrum with the same mean frequency, and can lie far from the usual one, which rests on the sound waves.", "Wavevectors q are in the reciprocal axes of the conventional cell. After ≡ comes the shortest equivalent one.", "The values leave out spin–orbit coupling."], "caution": "The crystal's structure or ground state is in some doubt; see the notes after the results.", "structure": {"cell": {"a": 4.75, "b": 11.494, "c": 6.212, "beta": 111.72}, "sites": [["Cd", "2a", 0, 0, 0], ["Cd", "2b", 0, 0.3053, 0.5], ["Sb", "4c", 0.0273, 0.6653, 0.7815], ["P", "4c", 0.1934, 0.358, 0.1681]], "relaxed_in": "r²SCAN+rVV10", "starting_structure": "a calculated one from the Alexandria database"}, "values": {"has_imaginary_modes": false, "highest_frequency_cm-1": 422, "optical_frequencies_at_gamma_cm-1": [48, 54, 83, 95, 104, 108, 141, 145, 170, 184, 266, 279, 297, 322, 421], "frequencies_at_zone_boundary_cm-1": {"q = (1, 0, 1/2) ≡ (0, 1, 1/2)": [30, 55, 62, 76, 79, 80, 94, 99, 126, 126, 146, 175, 179, 255, 283, 308, 322, 418], "q = (1, 0, 0) ≡ (0, 1, 0)": [30, 40, 53, 60, 71, 82, 95, 105, 106, 136, 142, 171, 191, 270, 285, 296, 323, 418], "q = (0, 0, 1/2)": [34, 40, 53, 60, 71, 84, 91, 107, 122, 144, 149, 175, 177, 251, 279, 312, 322, 421], "q = (1/2, 1/2, 1/2)": [37, 50, 63, 69, 71, 78, 92, 108, 121, 142, 151, 168, 187, 263, 283, 301, 322, 422], "q = (1/2, 1/2, 0)": [42, 43, 60, 62, 70, 76, 89, 96, 113, 142, 147, 169, 188, 278, 283, 288, 326, 417]}, "dispersion_cm-1": {"(ζ, 0, 0)": {"ζ = 0": [0, 0, 0, 49, 54, 88, 95, 106, 108, 141, 156, 170, 185, 271, 279, 297, 322, 421], "ζ = 1/4*": [35, 42, 49, 56, 73, 78, 85, 92, 108, 142, 152, 170, 187, 273, 281, 294, 324, 419], "ζ = 1/2*": [42, 43, 59, 62, 72, 76, 90, 95, 111, 143, 146, 169, 188, 278, 283, 288, 326, 417], "ζ = 3/4*": [35, 43, 54, 59, 68, 84, 90, 108, 112, 137, 146, 170, 190, 273, 283, 293, 325, 418], "ζ = 1": [30, 40, 53, 60, 71, 82, 95, 105, 106, 136, 142, 171, 191, 270, 285, 296, 323, 418]}, "(0, ζ, 0)": {"ζ = 0": [0, 0, 0, 48, 59, 83, 95, 104, 111, 145, 146, 171, 184, 266, 286, 299, 322, 421], "ζ = 1/4*": [10, 18, 26, 49, 60, 82, 95, 104, 111, 144, 145, 171, 185, 267, 286, 299, 322, 420], "ζ = 1/2*": [19, 32, 46, 51, 64, 79, 95, 104, 110, 141, 144, 171, 188, 268, 286, 297, 323, 419], "ζ = 3/4*": [27, 40, 52, 55, 74, 75, 95, 105, 108, 138, 143, 171, 190, 269, 285, 296, 323, 418], "ζ = 1": [30, 40, 53, 60, 71, 82, 95, 105, 106, 136, 142, 171, 191, 270, 285, 296, 323, 418]}, "(0, 0, ζ)": {"ζ = 0": [0, 0, 0, 51, 54, 84, 95, 106, 108, 141, 149, 170, 188, 270, 279, 297, 323, 421], "ζ = 1/8*": [10, 17, 28, 51, 56, 83, 97, 101, 112, 141, 149, 170, 187, 266, 280, 300, 323, 421], "ζ = 1/4*": [21, 32, 46, 52, 66, 82, 94, 102, 117, 142, 149, 172, 184, 259, 280, 305, 322, 421], "ζ = 3/8*": [29, 40, 52, 55, 76, 80, 91, 106, 120, 143, 149, 174, 179, 253, 279, 310, 322, 421], "ζ = 1/2": [34, 40, 53, 60, 71, 84, 91, 107, 122, 144, 149, 175, 177, 251, 279, 312, 322, 421]}}, "density_of_states": {"bin_width_cm-1": 25, "percent_of_modes": [0, 10, 16, 13, 10, 11, 6, 6, 0, 0, 5, 9, 8, 1, 0, 0, 6]}, "mean_frequency_cm-1": 161, "mean_frequency_by_element_cm-1": {"Cd": 88, "Sb": 118, "P": 276}, "debye_temperature_of_the_mean_frequency_K": 308, "widest_gap_cm-1": 91, "branch_groups": [{"branches": 11, "range_cm-1": [0, 157], "kinetic_energy_percent": {"Cd": 52, "Sb": 42}}, {"branches": 2, "range_cm-1": [168, 191], "kinetic_energy_percent": {"Sb": 55, "P": 38}}, {"branches": 3, "range_cm-1": [251, 312], "kinetic_energy_percent": {"P": 89}}, {"branches": 1, "range_cm-1": [322, 326], "kinetic_energy_percent": {"P": 91}}, {"branches": 1, "range_cm-1": [417, 422], "kinetic_energy_percent": {"P": 99}}], "zero_point_energy_meV_per_atom": 29.9, "vibrational_free_energy_meV_per_atom": {"50 K": 29, "100 K": 23, "200 K": -1, "298 K": -36, "600 K": -184, "1000 K": -441}, "vibrational_entropy_J_per_K_mol_atoms": {"50 K": 6.6, "100 K": 15.8, "200 K": 29.2, "298 K": 38.2, "600 K": 55.0, "1000 K": 67.6}, "isochoric_heat_capacity_J_per_K_mol_atoms": {"50 K": 10.0, "100 K": 16.5, "200 K": 21.7, "298 K": 23.3, "600 K": 24.5, "1000 K": 24.8}, "isochoric_specific_heat_at_298_K_J_per_g_K": 0.264, "mean_on_site_force_constant_N_per_m": {"Cd": 67, "Sb": 126, "P": 156}, "rms_displacement_along_one_axis_at_298_K_Å": {"Cd": 0.133, "Sb": 0.102, "P": 0.101}, "rms_displacement_along_one_axis_at_0_K_Å": {"Cd": 0.047, "Sb": 0.039, "P": 0.051}, "rms_displacement_by_axis_at_298_K_Å": {"Cd": {"a": 0.11, "b": 0.143, "c": 0.14}, "Sb": {"a": 0.101, "b": 0.106, "c": 0.097}, "P": {"a": 0.1, "b": 0.103, "c": 0.096}}}, "ground_state": {"method": "r²SCAN+rVV10", "program": "dft", "energy_above_hull_meV_per_atom": 64, "magnetic_order": "none"}, "notes_on_the_results": {"notes": ["For the interpolation, each force constant, apart from the dipoles' part, which is summed by Ewald's method, is shared among its pair's periodic images, with weights that fall as the seventh power of their distance, and the shares are then adjusted to meet Born and Huang's conditions of rotational invariance and zero stress. That leaves the modes at the superlattice's own wavevectors as they were calculated.", "The optical frequencies at Γ are without the shift of the longitudinal modes, which takes none above the highest.", "The zone's boundary is listed only where a wave doubles the cell. The softest mode there has 84% of its kinetic energy on Cd and 14% on Sb. Cd moves furthest.", "The dispersion's lines are in the reciprocal axes of the conventional cell, and run from Γ up to the wave that doubles the primitive cell. A point with * is interpolated, which is least sure for the lowest branches, and can make a real mode imaginary, or an imaginary one real. At ζ = 0 the longitudinal modes have their shift for that direction. On a superlattice under 10 Å across, a low mode with * can be off by half or more, as one was in our test of HfVGe.", "The remaining notes are on the crystal's structure and ground state.", "In r²SCAN+rVV10, a gap as narrow as this crystal's is often half the real one, or less."]}, "run_times": {"this_property": ["r²SCAN+rVV10 single point, 85 runs: from 9 s (6 atoms, 384 k-points) to 29 s (12 atoms, 192 k-points) on 16 vCPUs (AMD EPYC), summing to 29 min.", "r²SCAN DFPT permittivity and Born charges with their ground state (6 atoms, 160 k-points, 1,089-point k-mesh for the density and further k-points of its own for the field's response): 2.4 min on 16 vCPUs (Intel Xeon).", "phonopy, phonon spectrum and thermal properties from given force constants (6 atoms): 2 s on 4 vCPUs (AMD EPYC).", "phonopy, phonon spectrum and thermal properties from given force constants (6 atoms): 10 s on 1 vCPU (Intel Xeon).", "phonopy, phonon density of states from given force constants (6 atoms): 4 s on 1 vCPU (Intel Xeon).", "phonopy, phonon dispersion from given force constants (6 atoms): 1 s on 1 vCPU (Intel Xeon).", "Together these used 8.4 vCPU-hours."]}}